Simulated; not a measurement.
{"formula": "MnTi2O5", "space_group": "Cmcm", "property": "phonon spectrum", "method": {"name": "harmonic phonons by finite displacements in r²SCAN+U", "program": "The DFT code for the forces and phonopy 4.13 for the interpolation, with our own scripts for the force constants and sums", "known_error": "In our tests of r²SCAN on magnetic insulators, mostly with a U, the highest optical frequency at Γ, without any longitudinal shift, was typically 1% from the measured one and at worst 35% (17 crystals), and the entropy, which lacks the spins' part, up to 22% too low (4)."}, "notes": ["The force constants are from frozen waves at 8 distinct wavevectors, on a superlattice that is at least 7 Å across.", "Its magnetic state has less symmetry than its space group, as has any distortion that comes with it, which can split modes, and where it makes two kinds of one named point, the softer is listed.", "The LO–TO splitting is from Born charges and ε∞ found by perturbation theory with PBEsol+U, on the crystal as relaxed in PBEsol+U, with a U of 3.9 eV on Mn, so the longitudinal modes and the highest frequency are less sure than the rest.", "The optical frequencies at Γ are without the shift of the longitudinal modes.", "The sums over the modes are given whether or not the crystal survives to each temperature, and leave out anharmonicity, thermal expansion and the spins' part.", "An instability between the calculated wavevectors could be missed, as could a weak one to a uniform strain.", "The Debye temperature is that of a Debye spectrum with the same mean frequency, and can lie far from the usual one, which rests on the sound waves.", "Wavevectors q are in the reciprocal axes of the conventional cell. After ≡ comes the shortest equivalent one.", "The remaining notes are on the crystal's structure and ground state.", "In our tests on oxides of divalent Mn or Ni, the gap in r²SCAN with a U was mostly too narrow, by up to 1.8 eV.", "r²SCAN+U can choose the wrong magnetic order, or give one to a crystal that really has none."], "caution": "Some of these results are doubtful; see the notes after them.", "structure": {"cell": {"a": 3.725, "b": 9.916, "c": 10.263}, "sites": [["Mn", "4c", 0, 0.1916, 0.25], ["Ti", "8f", 0, 0.1319, 0.5664], ["O", "4c", 0, 0.7959, 0.25], ["O", "8f", 0, 0.0456, 0.1094], ["O", "8f", 0, 0.3139, 0.0575]], "relaxed_in": "r²SCAN+U (U = 1.7 eV on Mn and 1.4 eV on Ti)", "starting_structure": "a calculated one from the Open Quantum Materials Database"}, "values": {"has_imaginary_modes": false, "highest_frequency_cm-1": 831, "optical_frequencies_at_gamma_cm-1": [107, 118, 123, 147, 157, 160, 162, 186, 203, 212, 214, 215, 218, 245, 261, 263, 276, 279, 285, 291, 315, 316, 326, 338, 363, 377, 398, 420, 421, 438, 450, 454, 482, 490, 503, 509, 548, 588, 602, 613, 631, 707, 721, 750, 758], "highest_longitudinal_frequency_at_gamma_cm-1": 831, "frequencies_at_zone_boundary_cm-1": {"q = (0, 0, 1/2)": [63, 63, 68, 68, 124, 124, 144, 144, 158, 158, 194, 194, 208, 208, 228, 228, 259, 259, 282, 282, 284, 284, 316, 316, 331, 331, 372, 372, 392, 392, 410, 410, 468, 468, 482, 482, 498, 498, 566, 566, 608, 608, 630, 630, 730, 730, 754, 754], "q = (1, 0, 0) ≡ (0, 1, 0)": [83, 116, 119, 124, 130, 142, 146, 155, 156, 161, 176, 177, 191, 192, 212, 212, 228, 233, 281, 287, 293, 312, 315, 316, 318, 326, 372, 376, 381, 394, 417, 419, 438, 442, 451, 490, 492, 503, 526, 572, 572, 578, 602, 613, 735, 775, 790, 828], "q = (1, 0, 1/2) ≡ (0, 1, 1/2)": [100, 100, 136, 136, 139, 139, 143, 143, 164, 164, 166, 166, 186, 186, 209, 209, 254, 254, 284, 284, 285, 285, 313, 313, 324, 324, 365, 365, 394, 394, 420, 420, 440, 440, 482, 482, 494, 494, 547, 547, 574, 574, 608, 608, 750, 750, 815, 815], "q = (1/2, 1/2, 0)": [111, 115, 136, 144, 147, 152, 161, 168, 171, 180, 181, 192, 231, 242, 262, 269, 277, 298, 307, 324, 325, 329, 339, 339, 347, 357, 373, 384, 388, 416, 436, 446, 448, 453, 464, 479, 488, 494, 513, 520, 619, 662, 704, 737, 768, 771, 779, 780], "q = (1/2, 1/2, 1/2)": [126, 126, 130, 130, 146, 146, 170, 170, 176, 176, 186, 186, 249, 249, 270, 270, 283, 283, 288, 288, 332, 332, 338, 338, 351, 351, 392, 392, 410, 410, 434, 434, 455, 455, 467, 467, 492, 492, 516, 516, 637, 637, 723, 723, 768, 768, 781, 781]}, "dispersion_cm-1": {"(ζ, 0, 0)": {"ζ = 0": [0, 0, 0, 107, 118, 123, 147, 157, 160, 162, 186, 203, 212, 214, 215, 218, 245, 261, 263, 276, 279, 291, 297, 315, 315, 326, 338, 363, 398, 420, 421, 438, 450, 454, 472, 482, 490, 509, 548, 588, 603, 613, 631, 707, 721, 750, 758, 790], "ζ = 1/2*": [109, 115, 135, 141, 154, 157, 167, 168, 171, 172, 178, 192, 236, 238, 264, 268, 276, 295, 298, 310, 323, 339, 341, 343, 350, 358, 387, 388, 406, 414, 414, 430, 451, 454, 457, 487, 488, 504, 513, 523, 618, 662, 704, 736, 769, 772, 776, 778], "ζ = 1": [83, 116, 119, 124, 130, 142, 146, 155, 156, 161, 176, 177, 191, 192, 212, 212, 228, 233, 281, 287, 293, 312, 315, 316, 318, 326, 372, 376, 381, 394, 417, 419, 438, 442, 451, 490, 492, 503, 526, 572, 572, 578, 602, 613, 735, 775, 790, 828]}, "(0, ζ, 0)": {"ζ = 0": [0, 0, 0, 107, 118, 123, 147, 157, 160, 162, 186, 203, 212, 214, 216, 218, 261, 263, 263, 276, 279, 285, 291, 315, 325, 338, 363, 375, 377, 398, 420, 438, 450, 454, 482, 490, 503, 509, 524, 548, 588, 603, 613, 640, 707, 750, 758, 831], "ζ = 1/2*": [50, 73, 117, 122, 124, 137, 148, 149, 152, 166, 174, 190, 197, 199, 210, 216, 240, 260, 276, 280, 286, 290, 293, 314, 320, 336, 370, 380, 388, 396, 419, 428, 451, 451, 456, 482, 484, 504, 539, 564, 575, 602, 602, 614, 733, 766, 771, 830], "ζ = 1": [83, 116, 119, 124, 130, 142, 146, 155, 156, 161, 176, 177, 191, 192, 212, 212, 228, 233, 281, 287, 293, 312, 315, 316, 318, 326, 372, 376, 381, 394, 417, 419, 438, 442, 451, 490, 492, 503, 526, 572, 572, 578, 602, 613, 735, 775, 790, 828]}, "(0, 0, ζ)": {"ζ = 0": [0, 0, 0, 107, 118, 123, 147, 157, 160, 162, 186, 203, 212, 214, 215, 245, 250, 261, 276, 279, 285, 291, 313, 315, 326, 338, 363, 377, 377, 398, 420, 421, 450, 454, 482, 490, 503, 509, 544, 588, 603, 613, 619, 631, 721, 733, 750, 758], "ζ = 1/4*": [33, 34, 64, 90, 100, 134, 148, 159, 160, 173, 174, 195, 204, 211, 233, 242, 244, 262, 280, 280, 284, 288, 315, 315, 327, 336, 366, 376, 381, 402, 408, 417, 459, 463, 477, 492, 497, 505, 552, 581, 604, 612, 623, 632, 725, 733, 751, 756], "ζ = 1/2": [63, 63, 68, 68, 124, 124, 144, 144, 158, 158, 194, 194, 208, 208, 228, 228, 259, 259, 282, 282, 284, 284, 316, 316, 331, 331, 372, 372, 392, 392, 410, 410, 468, 468, 482, 482, 498, 498, 566, 566, 608, 608, 630, 630, 730, 730, 754, 754]}}, "density_of_states": {"bin_width_cm-1": 50, "percent_of_modes": [0, 2, 9, 14, 6, 11, 10, 8, 9, 9, 4, 2, 3, 2, 4, 6, 1]}, "mean_frequency_cm-1": 370, "mean_frequency_by_element_cm-1": {"Mn": 203, "Ti": 312, "O": 426}, "debye_temperature_of_the_mean_frequency_K": 709, "widest_gap_cm-1": 0, "zero_point_energy_meV_per_atom": 68.7, "vibrational_free_energy_meV_per_atom": {"50 K": 69, "100 K": 68, "200 K": 60, "298 K": 45, "600 K": -36, "1000 K": -199}, "vibrational_entropy_J_per_K_mol_atoms": {"50 K": 0.7, "100 K": 3.7, "200 K": 11.2, "298 K": 17.9, "600 K": 32.8, "1000 K": 44.9}, "isochoric_heat_capacity_J_per_K_mol_atoms": {"50 K": 2.0, "100 K": 7.0, "200 K": 14.8, "298 K": 18.9, "600 K": 23.0, "1000 K": 24.2}, "isochoric_specific_heat_at_298_K_J_per_g_K": 0.655, "mean_on_site_force_constant_N_per_m": {"Mn": 162, "Ti": 352, "O": 207}, "rms_displacement_along_one_axis_at_298_K_Å": null, "rms_displacement_along_one_axis_at_0_K_Å": null, "rms_displacement_by_axis_at_298_K_Å": null}, "ground_state": {"method": "r²SCAN+U", "program": "dft", "energy_above_hull_meV_per_atom": 16, "magnetic_order": "antiferromagnetic"}, "notes_on_the_results": {"notes": ["No mode is imaginary at the wavevectors that were calculated. Between them the interpolation dips to 12i cm⁻¹ in a few modes, which is probably its own error.", "The zone's boundary is listed only where a wave doubles the cell. The softest mode there has 43% of its kinetic energy on Ti, 33% on O and 24% on Mn, and moves the atoms mostly along a.", "The spectrum has no gap wider than 6 cm⁻¹.", "The displacements are unsettled and may be far off, and the sums at 50 to 200 K are less sure than the rest, since they rest on the longest waves, which the interpolation makes too soft.", "The forces are those of its calculated antiferromagnetic order at 0 K.", "The dispersion's lines are in the reciprocal axes of the conventional cell, and run from Γ up to the wave that doubles the primitive cell. A point with * is interpolated, which is least sure for the lowest branches, and can make a real mode imaginary. At ζ = 0 the longitudinal modes have their shift for that direction. On a superlattice under 10 Å across, a low mode with * can be off by half or more, as one was in our test of HfVGe. The moments make some equivalent directions unlike. Each line is only one of those, and its indices don't say which. Here the interpolation may well make the lowest modes too soft."]}, "run_times": {"this_property": ["r²SCAN+U single point, 114 runs (spin-polarised): from 22 s (32 atoms, 72 k-points) to 78 s (64 atoms, 36 k-points) on 16 vCPUs (AMD EPYC), summing to 1.7 h.", "PBEsol+U single point (32 atoms, 36 k-points, spin-polarised): 19 s on 4 vCPUs (AMD EPYC).", "PBEsol+U single point (32 atoms, 96 k-points, spin-polarised): 20 s on 16 vCPUs (AMD EPYC).", "PBEsol+U relaxation (32 atoms, 36 k-points, spin-polarised, 6 steps): 18 s on 16 vCPUs (AMD EPYC).", "PBEsol+U single point with band energies, 3 runs (32 atoms, 96 k-points, spin-polarised): from 20 s (bands at 9 k-points) to 34 s (bands at 76 k-points) on 16 vCPUs (AMD EPYC), summing to 79 s.", "PBEsol+U DFPT permittivity and Born charges with their ground state (32 atoms, 40 k-points, further k-points of its own for the field's response, spin-polarised): 77 s on 16 vCPUs (AMD EPYC).", "phonopy, phonon spectrum and thermal properties from given force constants (16 atoms): 5 s on 4 vCPUs (AMD EPYC).", "phonopy, phonon density of states from given force constants (16 atoms): 2 s on 4 vCPUs (AMD EPYC).", "phonopy, phonon dispersion from given force constants (16 atoms): 2 s on 4 vCPUs (AMD EPYC).", "Together these used 28 vCPU-hours."]}}